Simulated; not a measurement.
{"formula": "Cs4MnS4", "space_group": "P4_2/nmc", "property": "magnetic ordering temperature, exchange couplings and magnons", "method": {"name": "r²SCAN+rVV10 fit to collinear orders' energies, with a classical Monte Carlo", "program": "The DFT code and UppASD 6.0.2", "known_error": "On insulators in our tests, it came within a quarter of the measured ordering temperature for 8 of 17, and was mostly too high."}, "notes": ["These values belong to the calculated collinear order, which may well not be the real one, and another order would have others.", "The couplings are from the energies of collinear orders, with the relaxed crystal held. 7 runs were made, in cells of up to 36 atoms. The k-meshes have 16 to 36 points. The order's distortion, which is averaged out of the structure, is left out of these runs too. It lowers the calculated order, so the model can understate that order's stability and its ordering temperature.", "The Curie–Weiss temperature is much rougher than an ordering temperature, and can have the wrong sign where couplings compete.", "With the same couplings, quantum spins S would have mean-field and Curie–Weiss temperatures (S + 1)/S times as large as these classical ones.", "For Cr, Mn, Fe and Ni, r²SCAN's couplings are about 1.2 to 2.2 times too strong (judging by Alaei et al., arXiv:2504.15764). Classical spins order too low, which partly hides that in the temperature.", "The remaining notes are on the crystal's structure and ground state.", "r²SCAN+rVV10 can choose the wrong magnetic order, or give one to a crystal that really has none."], "caution": "Some of these results are doubtful; see the notes after them.", "structure": {"origin_choice": 2, "cell": {"a": 9.512, "c": 7.028}, "sites": [["Cs", "8g", 0.25, 0.0311, 0.6026], ["Mn", "2a", 0.75, 0.25, 0.75], ["S", "8g", 0.25, 0.5525, 0.0877]], "relaxed_in": "r²SCAN+rVV10", "starting_structure": "a calculated one from the Alexandria database"}, "values": {"curie_temperature_K": null}, "ground_state": {"method": "r²SCAN+rVV10", "program": "dft", "energy_above_hull_meV_per_atom": 56, "magnetic_order": "ferromagnetic", "kind_of_order_is_decided_in_this_method": false}, "notes_on_the_results": {"notes": ["The fit is too poor for any of the figures below to be given as a value. Such a misfit comes from couplings of more than two spins, from orbitals that are filled differently in different orders, or from longer couplings than could be fitted.", "They are fitted to E = −Σ J e·e over pairs of unit vectors, so a positive J favours parallel spins. There are 2 couplings, out to 7.6 Å, which take in those of longer bonds. The fit misses the energies by 4.1 meV per spin, where those energies span 50 meV per spin. The spins are Mn 3.0 μB, by the orders' net moments.", "The chief couplings in meV, each with the first atom's number of such neighbours: Mn–Mn −12.8 (2 at 7.03 Å), +5.6 (8 at 7.59 Å).", "All of one atom's couplings add up to: Mn +19.1 meV.", "Cooled in UppASD, the model ends in a spiral with a period of about 20 Å, 8.1 meV per spin below this order. That gain is 46.0% of the cooled state's energy. In that state the Mn–Mn pairs at 7.03 Å that are parallel in this order have a mean cosine of −0.60, and the Mn–Mn pairs at 7.59 Å that are parallel in this order have a mean cosine of +0.45. The gain is under twice what the fit misses its own energies by, so it doesn't show which state is really lower.", "In a classical Monte Carlo (UppASD) the cooled state orders at 68 K, against 136 K in mean field. That state isn't the collinear order that was calculated. The Curie–Weiss temperature is +74 K for these classical spins.", "The remaining notes are on the crystal's structure and ground state.", "The magnetic order is undecided, since the lowest states are too close to rank with confidence.", "The gap depends on the order: in r²SCAN+rVV10 and on the same k-points, another state, with opposed spins and no net moment, has a gap that is 0.10 eV wider.", "A distortion to a lower symmetry strains the crystal by up to 1.1% and shifts atoms by up to 0.09 Å, which is averaged out in the structure that is given.", "Calculated moments can open a gap as narrow as this crystal's in one that is really a metal, as r²SCAN's do in TaSe₂, though a real gap may also be wider."]}, "run_times": {"this_property": ["r²SCAN+rVV10 single point, 7 runs (spin-polarised): from 13 s (18 atoms, 36 k-points) to 40 s (36 atoms, 18 k-points) on 16 vCPUs, summing to 2.8 min.", "UppASD, classical Heisenberg Monte Carlo temperature scan with the model's ground state (4 spins and 20 couplings per cell, supercells of some thousands of spins): 26 s on 16 vCPUs (AMD EPYC).", "Together these used 51 vCPU-minutes."]}}